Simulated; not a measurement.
{"formula": "Sc2MgInC", "space_group": "P4/mmm", "property": "optical response and colour of a metal", "method": {"name": "r²SCAN", "program": "dft", "known_error": "In our tests on 21 metals, its reflectance near 633 nm missed the measured one by 4 percentage points in the median, but by 19 to 28 in copper, TiN and AuAl₂, and in an earlier test by 38 in VN."}, "notes": ["The spectrum is that of independent particles, without local fields or spin–orbit coupling. The free electrons' damping isn't calculated, but taken as 0.1 eV. The transitions between bands are smeared by 0.1 eV, and their lifetimes, which would smooth peaks and dips, are left out.", "A reflectance is a flat surface's at normal incidence, and the colour is that of its mirror reflection in daylight. They and ε are means over polarisations. The film is free-standing and has that mean ε, and the sunlight is AM1.5G. The sphere is far smaller than the wavelength, and a value for a range is a mean over photon energy. The dip is the lowest clear local minimum from 390 to 750 nm, and its place is only rough.", "The lowest plasmon is taken as the first energy at which ε₁ rises through zero with an ε₂ under 2, or under 5 if that zero is sharp. The strongest peak of energy loss can lie far higher. Over 8 eV ε₁ often grazes zero, so the plasmon can be many eV wide, and another zero could have counted. Its energy hasn't been tested against measurement."], "values": {"unscreened_plasma_energy_of_free_electrons_eV": 4.05, "least_unscreened_plasma_energy_over_polarisations_eV": 3.91, "polarisation_of_plasmon_and_onset": "none, as they are those of the mean ε", "lowest_plasmon_eV": 12.93, "interband_onset_eV": null, "reflectance_percent": {"450 nm": 41, "550 nm": 39, "633 nm": 44, "650 nm": 45}, "permittivity_at_633_nm": {"ε1": 1.5, "ε2": 13}, "dip_in_reflectance": {"wavelength_nm": 540, "reflectance_percent": 38}, "interband_ε2": {"0.5 eV": 25, "0.75 eV": 28, "1 eV": 15, "1.25 eV": 12, "1.5 eV": 13, "2 eV": 12, "3 eV": 15, "5 eV": 7.0}, "colour_CIELAB": {"L*": 70, "a*": 4, "b*": -2, "C*": 5}, "sunlight_absorbed_by_an_opaque_piece_percent": 50, "daylight_through_a_10_nm_film_percent": 37, "width_of_hyperbolic_range_eV": 0.0, "absorption_of_a_small_sphere_in_water_um2_per_um3": {"400 to 700 nm": 16, "700 to 1350 nm": 9.1}, "mean_interband_ε2_from_800_to_2500_nm": 18}, "structure": {"cell": {"a": 4.534, "c": 4.46}, "sites": [["Sc", "2e", 0, 0.5, 0.5], ["Mg", "1a", 0, 0, 0], ["In", "1c", 0.5, 0.5, 0], ["C", "1b", 0, 0, 0.5]], "relaxed_in": "r²SCAN", "starting_structure": "a calculated one from the Alexandria database"}, "ground_state": {"method": "r²SCAN", "program": "dft", "energy_above_hull_meV_per_atom": 59, "magnetic_order": "none"}, "notes_on_the_results": {"notes": ["The free electrons' plasma energy is 4.05 eV (4.1 across c and 3.9 along c). The mean ε₁ first rises through zero at 1.33 eV, but with an ε₂ of 13 that is too damped to count as a plasmon. The lowest zero that is sharp, or has little loss, is the plasmon at 12.93 eV.", "Up to 8 eV, the mean ε₂ of the transitions between bands has a local peak of 15 at 3.0 eV. It is already over 1 at 0.3 eV, the lowest energy that is looked at, so no onset is given. A clear window, in which it stays under 1 just above the plasmon, is looked for only where the plasmon lies under 5 eV.", "The absorption of a small sphere of it in water has no strong, clear peak between 0.5 and 5 eV, but rises to 72 μm² per μm³ by 5 eV. The sphere's plasmon needs ε₁ near −3.5 and a small ε₂.", "From 3.92 eV to 4.25 eV, ε₁ is negative for one polarisation and positive for another, and that is the widest of several such stretches. But to count as hyperbolic it has to be larger in size than ε₂ in both, and no such range is 0.05 eV wide. Within that stretch it comes nearest at 4.08 eV, where ε is −2.8 + 8.4i across c and 0.40 + 9.0i along c."]}, "run_times": {"this_property": ["r²SCAN single point with independent-particle optics (5 atoms, 640 k-points, 320-point k-mesh for the optics, 63 bands, k·p interpolation between the k-points): 28 s on 4 vCPUs (Intel Xeon)."]}}